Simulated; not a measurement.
{"formula": "Na2InCrO4", "space_group": "P2/m", "property": "relaxed structure and formation energy", "method": {"name": "r²SCAN+U (U = 1 eV on Cr)", "program": "dft", "known_error": "On oxides and halides with a U in our tests, it missed measured formation enthalpies by 0.03 eV per atom and volumes by 1% on average. Its competing phases and elements may have used any of our builds. Put on one zero, their energies agreed within 0.13 meV per atom in nine of ten, but about one magnetic run in fifty ended in another state."}, "notes": ["A learned potential took the relaxation's first steps, and DFT finished it. No distortion of lower symmetry was looked for, except any that an order of spins or orbitals brings, so the crystal may be unstable against one.", "The hull is built from a list of measured and predicted phases of these elements, in the same method. Most of those were relaxed by a learned potential and then loosely by DFT, which in a few left the potential's cell as it was.", "The energies of the metals with a U, and of O₂, F₂ and Cl₂, each have a shift that is fitted to measured formation enthalpies.", "A label such as Na1 counts that element's sites, in the structure's order.", "The formation energy is relative to bcc Na, tetragonal In, Cr's fitted energy and O₂'s fitted energy.", "Our list of phases has no other structure of this formula, so none was compared.", "Its gap is called direct or indirect in the zone of the magnetic cell, which is twice as large as the crystal's primitive cell and folds its bands.", "In our tests on oxides, the gap in r²SCAN with a U missed measured ones by 0.5 eV on average, and was about as often too wide as too narrow.", "r²SCAN+U can choose the wrong magnetic order, or give one to a crystal that really has none."], "structure": {"cell": {"a": 5.415, "b": 3.117, "c": 5.663, "beta": 108.69}, "sites": [["Na", "1a", 0, 0, 0], ["Na", "1e", 0.5, 0.5, 0], ["In", "1f", 0, 0.5, 0.5], ["Cr", "1g", 0.5, 0, 0.5], ["O", "2m", 0.2547, 0, 0.7097], ["O", "2n", 0.2831, 0.5, 0.2985]], "relaxed_in": "r²SCAN+U (U = 1 eV on Cr)", "before_relaxation": {"source": "a calculated one from the Alexandria database", "space_group": "P2/m", "cell": {"a": 5.498, "b": 3.165, "c": 5.762, "beta": 108.61}, "sites": [["Na", "1a", 0, 0, 0], ["Na", "1e", 0.5, 0.5, 0], ["In", "1f", 0, 0.5, 0.5], ["Cr", "1g", 0.5, 0, 0.5], ["O", "2m", 0.2541, 0, 0.7094], ["O", "2n", 0.2822, 0.5, 0.2984]]}}, "values": {"formation_energy_eV_per_atom": -2.071, "energy_above_hull_meV_per_atom": 42, "band_gap_eV": 3.12, "gap_is_direct": false, "least_direct_gap_eV": 3.14, "density_g_per_cm3": 5.08, "volume_Å3_per_atom": 11.32, "magnetic_order": "antiferromagnetic", "kind_of_order_is_decided_in_this_method": true, "net_moment_μB_per_formula_unit": 0.0, "dimensions_of_bonding": 3, "is_polar": false, "nearest_neighbours_Å": {"Cr–O": 2.05, "In–O": 2.17, "Na–O": 2.34}, "neighbours": {"Na1": "6 O (4 at 2.44 and 2 at 2.46 Å) [NaO₆ octahedron, angles 79 to 101°]", "Na2": "6 O (4 at 2.34 and 2 at 2.35 Å) [NaO₆ octahedron, angles 78 to 102°]", "In": "6 O (4 at 2.17 and 2 at 2.18 Å) [InO₆ octahedron, angles 82 to 98°]", "Cr": "6 O (2 at 2.05 and 4 at 2.06 Å) [CrO₆ octahedron, angles 82 to 98°]", "O1": "1 Cr at 2.05 Å, 2 In at 2.17 Å and 3 Na (2 at 2.34 and 1 at 2.46 Å)", "O2": "2 Cr at 2.06 Å, 1 In at 2.18 Å and 3 Na (1 at 2.35 and 2 at 2.44 Å)"}, "shortest_distances_of_other_pairs_Å": {"Na–Na": 3.12, "In–In": 3.12, "Cr–Cr": 3.12, "In–Cr": 3.12, "Na–In": 3.23, "Na–Cr": 3.23}, "lowest_mixture_of_other_formulas": [{"formula": "NaCrO2", "space_group": "R-3m", "share_of_atoms": 0.5, "formation_energy_eV_per_atom": -2.273, "structure_is_from": "the Materials Project"}, {"formula": "NaInO2", "space_group": "R-3m", "share_of_atoms": 0.5, "formation_energy_eV_per_atom": -1.954, "structure_is_from": "the Materials Project"}], "energy_above_that_mixture_meV_per_atom": 42}, "notes_on_the_results": {"notes": ["Through its 6 O, Na1 shares edges with 6 Na, 4 In and 2 Cr, and corners with 6 Cr. Through its 6 O, Na2 shares edges with 6 Na, 2 In and 4 Cr, and corners with 6 In. Through its 6 O, In shares edges with 6 Na, 2 In and 4 Cr, and corners with 6 Na. Through its 6 O, Cr shares edges with 6 Na, 4 In and 2 Cr, and corners with 6 Na.", "Occupations of the d shells' natural orbitals, out of 1 for each spin, with U = 1 eV on Cr: Cr, majority 0.99 × 3, 0.32, 0.31 and minority 0.23 × 2, 0.08 × 3."]}, "run_times": {"relaxation_and_ground_state": ["The learned potential PET-OMat, first guess at the structure, which DFT may not use (8 atoms): 14 s on 4 vCPUs (AMD EPYC).", "r²SCAN+U single point, 16 runs: from 9 s (8 atoms, 96 k-points, light settings) to 26 s (8 atoms, 384 k-points, spin-polarised) on 4 vCPUs (Intel Xeon), summing to 3.5 min.", "r²SCAN+U single point, 3 runs (spin-polarised): from 7 s (32 atoms, 30 k-points, light settings) to 9 s (16 atoms, 192 k-points) on 16 vCPUs, summing to 25 s.", "r²SCAN+U relaxation (8 atoms, 96 k-points, spin-polarised, 6 steps): 11 s on 16 vCPUs (Intel Xeon).", "r²SCAN+U single point with band energies, 2 runs (16 atoms, 192 k-points, spin-polarised): 12 s (bands at 21 k-points) and 15 s (bands at 120 k-points) on 16 vCPUs (Intel Xeon).", "Together these used 32 vCPU-minutes."]}}